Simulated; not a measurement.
{"formula": "La2MgTiO6", "space_group": "P2_1/c", "property": "a calculation that gave no result", "of": "the paramagnet's gap, local moments and mass enhancement, from its d electrons' repulsion", "method": {"name": "DFT+DMFT, starting from the crystal as relaxed in r²SCAN", "program": "Quantum ESPRESSO 7.5", "settings": {"double_counting": "following", "kelvin": 600, "anion_u": true}, "in_general": "Dynamical mean-field theory solves open d shells' density–density repulsion by quantum Monte Carlo, without magnetic order, spin–orbit coupling or correlations between atoms. It starts from DFT, with a fixed U lowering anions' p levels. U is from linear response (±0.5 eV), and J 70% of the atom's. Gaps are mostly within 1 eV of measurement (Fe₂O₃'s is nearly doubled), γ within about threefold. Some Mott insulators stay metallic. Its bands are r²SCAN's, or PBEsol's if that loop fails, lets a d count run away or loses a high spin. In our tests its gaps on r²SCAN's and PBEsol's bands differed by up to about 0.8 eV, either way. On r²SCAN's its γ was lower in 9 of 10 metals, typically by 15%, and so further below measurement in 8. On r²SCAN's bands over a third of the high-spin oxides of Mn, Fe and Co didn't settle, and so got no values. On PBEsol's, the fluoride MnF₂'s gap is 2 to 4 eV too narrow. Quantum ESPRESSO gives the bands and U. TRIQS gives the orbitals and lattice sums, and w2dynamics the Monte Carlo, which TRIQS repeats. Our own scripts run the loop, fit the self-energy, and derive gaps, masses and γ."}, "notes": ["Its times may leave out other runs that it had begun."], "structure": {"cell": {"a": 5.558, "b": 5.588, "c": 9.624, "beta": 125.19}, "sites": [["La", "4e", 0.2562, 0.0323, 0.7495], ["Mg", "2a", 0, 0, 0], ["Ti", "2d", 0.5, 0, 0.5], ["O", "4e", 0.1795, 0.0172, 0.257], ["O", "4e", 0.2632, 0.7084, 0.0403], ["O", "4e", 0.3342, 0.221, 0.042]], "relaxed_in": "r²SCAN", "starting_structure": "a measured one from the Crystallography Open Database"}, "notes_on_the_results": {"notes": ["In PBEsol without spin, the d shell of Ti has under 0.25 states in the nearest 1.5 eV of the filled bands or of the empty ones. That is this method's cut-off, so it finds no open shell to correlate."]}, "run_times": {"this_calculation": ["Quantum ESPRESSO, PBEsol ground state with its orbital projections (20 atoms): 61 s on 16 vCPUs (AMD EPYC)."]}}